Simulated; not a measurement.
{"formula": "La2MgGaS5", "space_group": "Cmc2_1", "property": "Bader charges", "method": {"name": "r²SCAN, with Bader's analysis of the density", "program": "our DFT code", "known_error": "In our tests on over 100 crystals, our DFT code's and VASP's mean charges of an element differed by 0.01 e in the median, and by about 0.3 e at most, in perchlorates, where our DFT code's match a calculation with all the electrons."}, "notes": ["Sites are numbered by element in the order of the structure's list, and are given only where an element's atoms differ by 0.05 e or more.", "A Bader charge is not an oxidation state: in a salt it's usually smaller, and in an alloy it also counts how the atoms share the space.", "Our own script averages the atoms' charges, and gives any maximum of the density on a bond between two like atoms of a non-metal or metalloid to those atoms.", "Electrons between the atoms, as in an electride, count as an atom's unless the density has a maximum there."], "structure": {"cell": {"a": 3.963, "b": 16.922, "c": 11.741}, "sites": [["La", "4a", 0, 0.1187, 0], ["La", "4a", 0, 0.1341, 0.3648], ["Mg", "4a", 0, 0.2062, 0.6606], ["Ga", "4a", 0, 0.4431, 0.2323], ["S", "4a", 0, 0.0463, 0.6336], ["S", "4a", 0, 0.2909, 0.015], ["S", "4a", 0, 0.3155, 0.312], ["S", "4a", 0, 0.3541, 0.6792], ["S", "4a", 0, 0.4963, 0.905]], "relaxed_in": "r²SCAN", "starting_structure": "a calculated one from the Alexandria database"}, "values": {"mean_charges_e": {"La": 1.84, "Mg": 1.7, "Ga": 1.17, "S": -1.31}, "charges_of_unlike_sites_e": {"La1": 1.81, "La2": 1.87, "S1": -1.1, "S2": -1.44, "S3": -1.37, "S4": -1.45, "S5": -1.19}, "mean_basin_volumes_Å3": {"La": 21.3, "Mg": 5.8, "Ga": 12.5, "S": 27.2}}, "ground_state": {"method": "r²SCAN", "program": "our DFT code", "energy_above_hull_meV_per_atom": 107, "magnetic_order": "none"}, "run_times": {"this_property": ["Our DFT code, r²SCAN single point with Bader charges (18 atoms, 240 k-points): 34 s on 16 vCPUs (AMD EPYC)."]}}